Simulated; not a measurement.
{"series": "SiC(CH3)(NCH3)2* → Me-amd* + Si* (Me-amd is N,N'-dimethylacetamidinate, C4H9N2), on the clean faces of conductors", "what_changes": "the face", "about": "These values are gathered from the members' own records, and the series may have further members that aren't given here. A pair of members is compared in the methods that have both. The methods disagree on it if two put it in opposite orders, each by more than any stated margin, and it's otherwise too close to tell if one is within that margin. Signs are counted likewise. A percentage is null where the mean size is within the margin. Agreement between methods doesn't show that they're right.", "quantities": [{"quantity": "the reaction's energy, in eV", "methods_and_checks": ["Plane-wave PAW DFT. rev-vdW-DF2 made the structures and vibrations, from starts that learned potentials proposed, and r²SCAN+rVV10, optB88-vdW and RPBE are single points on those structures. optB88-vdW is close kin to rev-vdW-DF2, so their agreement shows little, and RPBE has no dispersion, so it binds large fragments too weakly. A star marks what is adsorbed. Each fragment is alone in its cell on a clean face, where a film that grows is crowded and rough. Energies are electronic, with no zero-point energy unless they say so. Against 9 binding energies of H, O and small molecules on Ru, Rh and Ir, derived from measurements, the mean absolute error was 0.33 eV (29% of the mean size) in rev-vdW-DF2, 0.49 (43%) in r²SCAN+rVV10, 0.33 (29%) in optB88-vdW and 0.29 (25%) in RPBE. In rev-vdW-DF2, all of them were too strong. RPBE's error is mostly that of NH₃ and two alkanes, which it binds too weakly or not at all. In rev-vdW-DF2, 7 differences between them of over 0.2 eV (0.61 on average) were 25% off, and 100% had the right sign. So rev-vdW-DF2 missed our pass mark (0.2 eV and 25%, with differences under 50% off and 85% right in sign). Trends between faces are barely tested. No measured case had a halogen, a precursor or a large ligand, or was on Mo or a compound."], "members": [{"member": "Co(0001)", "rev-vdW-DF2": -0.9, "r²SCAN+rVV10": -0.81, "optB88-vdW": -0.99, "RPBE": -1.13}, {"member": "Ir(111)", "rev-vdW-DF2": -2.76, "r²SCAN+rVV10": -2.9, "optB88-vdW": -2.82, "RPBE": -3.04}, {"member": "Ni(111)", "rev-vdW-DF2": -1.57, "r²SCAN+rVV10": -1.74, "optB88-vdW": -1.63, "RPBE": -1.74}, {"member": "NiSi(010)", "note": "SiC(CH3)(NCH3)2* moves an atom of the slab by 1.15 Å, so it doesn't simply lie on the face as that was cut. ", "rev-vdW-DF2": -1.08, "r²SCAN+rVV10": -1.14, "optB88-vdW": -1.06, "RPBE": -1.25}, {"member": "Ru(10-11)", "rev-vdW-DF2": -1.45, "r²SCAN+rVV10": -1.53, "optB88-vdW": -1.48, "RPBE": -1.49}], "agreement": {"margin": 0.05, "all methods but RPBE": {"on_each_member's_sign": {"agree": 5, "disagree": 0}, "on_each_pair's_order": {"agree": 10, "disagree": 0}}, "all methods": {"on_each_member's_sign": {"agree": 5, "disagree": 0}, "on_each_pair's_order": {"agree": 10, "disagree": 0}}, "r²SCAN+rVV10 against rev-vdW-DF2": {"on_each_member's_sign": {"agree": 5, "disagree": 0}, "on_each_pair's_order": {"agree": 10, "disagree": 0}, "mean_difference": -0.072, "mean_absolute_difference_as_percent_of_the_mean_size": 7.0, "mean_absolute_difference_in_changes_between_members_as_percent_of_their_mean_size": 14.3}, "optB88-vdW against rev-vdW-DF2": {"on_each_member's_sign": {"agree": 5, "disagree": 0}, "on_each_pair's_order": {"agree": 10, "disagree": 0}, "mean_difference": -0.044, "mean_absolute_difference_as_percent_of_the_mean_size": 3.4, "mean_absolute_difference_in_changes_between_members_as_percent_of_their_mean_size": 5.9}, "RPBE against rev-vdW-DF2": {"on_each_member's_sign": {"agree": 5, "disagree": 0}, "on_each_pair's_order": {"agree": 10, "disagree": 0}, "mean_difference": -0.178, "mean_absolute_difference_as_percent_of_the_mean_size": 11.5, "mean_absolute_difference_in_changes_between_members_as_percent_of_their_mean_size": 12.8}}}, {"quantity": "the barrier, as the rise from the reactants to the highest of them, the top and the products, in eV", "methods_and_checks": ["Plane-wave PAW DFT. rev-vdW-DF2 made the structures and vibrations, from starts that learned potentials proposed, and r²SCAN+rVV10, optB88-vdW and RPBE are single points on those structures. optB88-vdW is close kin to rev-vdW-DF2, so their agreement shows little, and RPBE has no dispersion, so it binds large fragments too weakly. A star marks what is adsorbed. Each fragment is alone in its cell on a clean face, where a film that grows is crowded and rough. Energies are electronic, with no zero-point energy unless they say so. Against 15 barriers of small molecules on Ru, Rh, Ir and NiAl, derived from measurements (three are those of functionals that match molecular beams, one of them RPBE), the mean absolute error was 0.41 eV (46% of the mean size) in rev-vdW-DF2, 0.50 (55%) in r²SCAN+rVV10, 0.35 (39%) in optB88-vdW and 0.16 (18%) in RPBE. On average rev-vdW-DF2 put the 7 from the gas 0.56 eV (77%) too low, the 5 splittings on the surface 0.29 eV (31%) too low and the 3 recombinations 0.28 eV (22%) too high. In rev-vdW-DF2, 29 differences between them of over 0.2 eV (0.87 on average) were 58% off, and 86% had the right sign. So rev-vdW-DF2 missed our pass mark (0.2 eV and 25%, with differences under 50% off and 85% right in sign). RPBE met it. Trends between faces are barely tested. No measured case had a halogen, a precursor or a large ligand, or was on Mo or a silicide."], "members": [{"member": "Co(0001)", "note": "In DFT a rough band between a minimum of the reactants and one of the products showed no saddle above both, so the top is the highest minimum on it.", "rev-vdW-DF2": 0.0, "r²SCAN+rVV10": 0.0, "optB88-vdW": 0.0, "RPBE": 0.0}, {"member": "Ir(111)", "note": "In DFT a rough band between a minimum of the reactants and one of the products showed no saddle above both, so the top is the highest minimum on it.", "rev-vdW-DF2": 0.0, "r²SCAN+rVV10": 0.0, "optB88-vdW": 0.0, "RPBE": 0.0}, {"member": "Ni(111)", "note": "On a rigid slab the saddle has no imaginary mode, so its lowest one is left out of the rates.", "rev-vdW-DF2": 0.08, "r²SCAN+rVV10": 0.05, "optB88-vdW": 0.11, "RPBE": 0.17}, {"member": "NiSi(010)", "note": "SiC(CH3)(NCH3)2* moves an atom of the slab by 1.15 Å, so it doesn't simply lie on the face as that was cut. ", "rev-vdW-DF2": 0.27, "r²SCAN+rVV10": 0.41, "optB88-vdW": 0.27, "RPBE": 0.23}, {"member": "Ru(10-11)", "rev-vdW-DF2": 0.1, "r²SCAN+rVV10": 0.15, "optB88-vdW": 0.08, "RPBE": 0.05}], "agreement": {"margin": 0.05, "all methods but RPBE": {"on_each_member's_sign": {"agree": 2, "disagree": 0, "too_close_to_tell": 3}, "on_each_pair's_order": {"agree": 6, "disagree": 0, "too_close_to_tell": 4}}, "all methods": {"on_each_member's_sign": {"agree": 1, "disagree": 0, "too_close_to_tell": 4}, "on_each_pair's_order": {"agree": 4, "disagree": 1, "too_close_to_tell": 5}}, "r²SCAN+rVV10 against rev-vdW-DF2": {"on_each_member's_sign": {"agree": 2, "disagree": 0, "too_close_to_tell": 3}, "on_each_pair's_order": {"agree": 6, "disagree": 0, "too_close_to_tell": 4}, "mean_difference": 0.032, "mean_absolute_difference_as_percent_of_the_mean_size": 48.9, "mean_absolute_difference_in_changes_between_members_as_percent_of_their_mean_size": 60.9}, "optB88-vdW against rev-vdW-DF2": {"on_each_member's_sign": {"agree": 3, "disagree": 0, "too_close_to_tell": 2}, "on_each_pair's_order": {"agree": 8, "disagree": 0, "too_close_to_tell": 2}, "mean_difference": 0.002, "mean_absolute_difference_as_percent_of_the_mean_size": 11.1, "mean_absolute_difference_in_changes_between_members_as_percent_of_their_mean_size": 15.6}, "RPBE against rev-vdW-DF2": {"on_each_member's_sign": {"agree": 2, "disagree": 0, "too_close_to_tell": 3}, "on_each_pair's_order": {"agree": 6, "disagree": 0, "too_close_to_tell": 4}, "mean_difference": 0.0, "mean_absolute_difference_as_percent_of_the_mean_size": 40.0, "mean_absolute_difference_in_changes_between_members_as_percent_of_their_mean_size": 50.0}}}]}